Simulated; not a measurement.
{"formula": "Y2Pd6Ge", "space_group": "P-3m1", "property": "Bader charges", "method": {"name": "r²SCAN, with Bader's analysis of the density", "program": "our DFT code", "known_error": "In our tests on over 100 crystals, our DFT code's and VASP's mean charges of an element differed by 0.01 e in the median, and by about 0.3 e at most, in perchlorates, where our DFT code's match a calculation with all the electrons."}, "notes": ["A Bader charge is not an oxidation state: in a salt it's usually smaller, and in an alloy it also counts how the atoms share the space.", "Our own script averages the atoms' charges, and gives any maximum of the density on a bond between two like atoms of a non-metal or metalloid to those atoms.", "Electrons between the atoms, as in an electride, count as an atom's unless the density has a maximum there."], "structure": {"cell": {"a": 5.678, "c": 5.728}, "sites": [["Y", "2d", "1/3", "2/3", 0.1762], ["Pd", "6i", 0.1731, 0.8269, 0.6925], ["Ge", "1a", 0, 0, 0]], "relaxed_in": "r²SCAN", "starting_structure": "a calculated one from the Alexandria database"}, "values": {"mean_charges_e": {"Y": 1.81, "Pd": -0.66, "Ge": 0.31}, "mean_basin_volumes_Å3": {"Y": 14.7, "Pd": 19.4, "Ge": 14.1}}, "ground_state": {"method": "r²SCAN", "program": "our DFT code", "energy_above_hull_meV_per_atom": 35, "magnetic_order": "none"}, "run_times": {"this_property": ["Our DFT code, r²SCAN single point with Bader charges (9 atoms, 675 k-points): 18 s on 4 vCPUs (AMD EPYC)."]}}